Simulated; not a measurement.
{"formula": "V6ReOs", "space_group": "P4/mmm", "property": "relaxed structure and formation energy", "method": {"name": "r²SCAN", "program": "dft", "known_error": "On alloys and other crystals with few anions or none in our tests, it missed measured formation enthalpies by 0.05 eV per atom and volumes by 1.5% on average. Its competing phases and elements may have used any of our builds. Put on one zero, their energies agreed within 0.13 meV per atom in nine of ten, but about one magnetic run in fifty ended in another state."}, "notes": ["A learned potential took the relaxation's first steps, and DFT finished it. No distortion of lower symmetry was looked for, except any that an order of spins or orbitals brings, so the crystal may be unstable against one.", "The values with spin–orbit coupling rest on a further run, with no atom moved. All the others leave it out.", "The hull is built from a list of measured and predicted phases of these elements, in the same method. Most of those were relaxed by a learned potential and then loosely by DFT, which in a few left the potential's cell as it was.", "In our tests the cohesive energies of 22 transition metals missed by 0.4 eV per atom on average, and a compound carries its elements' errors in proportion.", "The states at the Fermi level are averaged over about 0.1 eV.", "A label such as V1 counts that element's sites, in the structure's order.", "The formation energy is relative to bcc V, hcp Re and hcp Os.", "Our list of phases has no other structure of this formula, so none was compared."], "structure": {"cell": {"a": 4.225, "c": 5.981}, "sites": [["V", "1a", 0, 0, 0], ["V", "1d", 0.5, 0.5, 0.5], ["V", "4i", 0, 0.5, 0.2496], ["Re", "1b", 0, 0, 0.5], ["Os", "1c", 0.5, 0.5, 0]], "relaxed_in": "r²SCAN", "before_relaxation": {"source": "a calculated one from the Open Quantum Materials Database", "space_group": "P4/mmm", "cell": {"a": 4.231, "c": 5.983}, "sites": [["V", "1a", 0, 0, 0], ["V", "1d", 0.5, 0.5, 0.5], ["V", "4i", 0, 0.5, 0.2501], ["Re", "1b", 0, 0, 0.5], ["Os", "1c", 0.5, 0.5, 0]]}}, "values": {"formation_energy_eV_per_atom": -0.369, "energy_above_hull_meV_per_atom": 5, "cohesive_energy_eV_per_atom": 5.83, "band_gap_eV": 0.0, "states_at_fermi_level_per_eV_per_atom": 0.65, "unenhanced_sommerfeld_coefficient_mJ_per_K2_per_mol_of_atoms": 1.53, "density_g_per_cm3": 10.61, "volume_Å3_per_atom": 13.34, "magnetic_order": "none", "formation_energy_with_spin_orbit_eV_per_atom": -0.364, "band_gap_with_spin_orbit_eV": 0.0, "states_at_fermi_level_with_spin_orbit_per_eV_per_atom": 0.64, "dimensions_of_bonding": 3, "is_polar": false, "nearest_neighbours_Å": {"V–Os": 2.59, "V–Re": 2.59, "V–V": 2.59}, "neighbours": {"V1": "8 V at 2.59 Å, 4 Os at 2.99 Å and 2 Re at 2.99 Å", "V2": "8 V at 2.59 Å, 4 Re at 2.99 Å and 2 Os at 2.99 Å", "V3": "10 V (4 at 2.59, 5 at 2.99 and 1 at 3.00 Å), 2 Os at 2.59 Å and 2 Re at 2.59 Å", "Re": "14 V (8 at 2.59 and 6 at 2.99 Å)", "Os": "14 V (8 at 2.59 and 6 at 2.99 Å)"}, "lowest_mixture_of_other_formulas": [{"formula": "V4Os", "space_group": "R-3m", "share_of_atoms": 0.625, "formation_energy_eV_per_atom": -0.362, "structure_is_from": "Alexandria"}, {"formula": "V2Re", "space_group": "I4/mmm", "share_of_atoms": 0.375, "formation_energy_eV_per_atom": -0.393, "structure_is_from": "OQMD"}], "energy_above_that_mixture_meV_per_atom": 5}, "notes_on_the_results": {"notes": ["The relaxed crystal is itself among the listed phases, one from OQMD.", "No lower state came from starting with parallel or opposed spins."]}, "run_times": {"relaxation_and_ground_state": ["The learned potential PET-OMat, first guess at the structure, which DFT may not use (8 atoms): 8 s on 4 vCPUs (AMD EPYC).", "r²SCAN single point, 16 runs: from 7 s (8 atoms, 294 k-points, light settings) to 54 s (16 atoms, 144 k-points, spin-polarised, light settings) on 4 vCPUs (Intel Xeon), summing to 4.6 min.", "r²SCAN single point, 2 runs (16 atoms, spin-polarised, light settings): 16 s (150 k-points) and 19 s (144 k-points) on 16 vCPUs (Intel Xeon).", "r²SCAN relaxation (8 atoms, 392 k-points, 6 steps): 17 s on 4 vCPUs (Intel Xeon).", "r²SCAN relaxation (8 atoms, 810 k-points, 4 steps): 12 s on 16 vCPUs (Intel Xeon).", "r²SCAN single point with band energies (8 atoms, 392 k-points, bands at 207 k-points): 19 s on 4 vCPUs (Intel Xeon).", "r²SCAN single point with density of states (8 atoms, 245 k-points, 1,960-point k-mesh for the density of states): 12 s on 4 vCPUs (Intel Xeon).", "r²SCAN+SOC single point with density of states (8 atoms, 245 k-points, 1,960-point k-mesh for the density of states): 33 s on 16 vCPUs (Intel Xeon).", "Together these used 44 vCPU-minutes."]}}